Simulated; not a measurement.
{"formula": "CaCuTeO5", "space_group": "C2/c", "property": "magnetic ordering temperature, exchange couplings and magnons", "method": {"name": "r²SCAN+U (U = 3 eV on Cu) fit to collinear orders' energies, with a classical Monte Carlo", "program": "The DFT code and UppASD 6.0.2", "known_error": "Our tests had too few crystals with such spins to give its error."}, "notes": ["The couplings are from the energies of collinear orders, with the relaxed crystal held. 19 runs were made, in cells of up to 32 atoms. The k-meshes have 24 to 45 points.", "The magnons are from linear spin-wave theory without anisotropy.", "Without a U, this fit gave KCuF₃ five times its measured temperature, so with spins on Cu its temperatures may be far too high.", "The Curie–Weiss temperature is much rougher than an ordering temperature, and can have the wrong sign where couplings compete.", "A coupling's neighbours are the number of such pairs that an atom of its first site has, on average.", "With the same couplings, quantum spins S would have mean-field and Curie–Weiss temperatures (S + 1)/S times as large as these classical ones.", "With a U the couplings and magnons may still be too strong. Classical spins order too low, which can hide that in the temperature.", "The values leave out spin–orbit coupling.", "The remaining notes are on the crystal's structure and ground state.", "In our tests on ten oxides and oxychlorides of divalent Cu, the gap in r²SCAN with a U missed measured ones by 0.4 eV on average, and was from 1.0 too narrow to 0.4 too wide.", "r²SCAN+U can choose the wrong magnetic order, or give one to a crystal that really has none."], "values": {"neel_temperature_K": 11, "mean_field_temperature_K": 19, "curie_weiss_temperature_K": -22, "model_keeps_the_order": true, "magnon_bandwidth_meV": 10, "fastest_magnon_speed_km_per_s": 5.8, "slowest_magnon_speed_km_per_s": 2.0, "mean_spins_with_what_they_induce_μB": {"Cu": 1.0}, "chief_couplings": [{"pair": "Cu–Cu", "distance_Å": 4.11, "neighbours": 2, "spins": "opposed", "J_meV": 0.11}, {"pair": "Cu–Cu", "distance_Å": 4.94, "neighbours": 2, "spins": "parallel", "J_meV": 0.02}, {"pair": "Cu–Cu", "distance_Å": 5.61, "neighbours": 4, "spins": "opposed", "J_meV": -1.14}, {"pair": "Cu–Cu", "distance_Å": 5.78, "neighbours": 2, "spins": "opposed", "J_meV": -0.2}, {"pair": "Cu–Cu", "distance_Å": 6.23, "neighbours": 2, "spins": "parallel", "J_meV": -0.04}, {"pair": "Cu–Cu", "distance_Å": 6.84, "neighbours": 2, "spins": "parallel", "J_meV": -0.1}, {"pair": "Cu–Cu", "distance_Å": 7.75, "neighbours": 2, "spins": "parallel", "J_meV": -0.08}, {"pair": "Cu–Cu", "distance_Å": 8.32, "neighbours": 4, "spins": "opposed", "J_meV": -0.11}]}, "structure": {"cell": {"a": 6.231, "b": 9.341, "c": 7.368, "beta": 111.09}, "sites": [["Ca", "4e", 0, 0.3277, 0.25], ["Cu", "4e", 0, 0.6765, 0.25], ["Te", "4a", 0, 0, 0], ["O", "4e", 0, 0.0723, 0.25], ["O", "8f", 0.0751, 0.1949, 0.579], ["O", "8f", 0.1795, 0.467, 0.9307]], "relaxed_in": "r²SCAN+U (U = 3 eV on Cu)", "starting_structure": "a calculated one from the Alexandria database"}, "ground_state": {"method": "r²SCAN+U", "program": "dft", "energy_above_hull_meV_per_atom": 43, "magnetic_order": "antiferromagnetic"}, "notes_on_the_results": {"notes": ["They are fitted to E = −Σ J e·e over pairs of unit vectors, so a positive J favours parallel spins. There are 9 couplings, out to 8.3 Å, which take in those of longer bonds. Of the couplings, 1 is too small to tell from none, and taken as none. The fit has no separate term for one bond within that reach, at 7.08 Å, so its coupling is either missing or taken in by others. The fit misses the energies by 0.01 meV per spin, where those energies span 5.2 meV per spin.", "All of one atom's couplings add up to: Cu +4.79 meV. In such a sum each counts as positive where it favours this order. In the model, parallel spins lie 5.2 meV per spin above this order, with the structure held.", "In the model this order is stable against every small turn, so no spiral, canting or other order lies lower."]}, "run_times": {"this_property": ["r²SCAN+U single point, 17 runs (32 atoms, 24 k-points, spin-polarised): 10 to 25 s each on 16 vCPUs (AMD EPYC), summing to 4.2 min.", "r²SCAN+U single point, 2 runs (16 atoms, 45 k-points, spin-polarised): 15 to 24 s each on 4 vCPUs (AMD EPYC).", "UppASD, classical Heisenberg Monte Carlo temperature scan with the model's ground state and spin waves (4 spins and 40 couplings per cell, supercells of some thousands of spins): 22 s on 16 vCPUs (AMD EPYC).", "Together these used 76 vCPU-minutes."]}}